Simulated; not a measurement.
{"formula": "Y3TaO7", "space_group": "C222_1", "property": "point defect", "of": {"defect": "Fe on Ta's site"}, "method": {"name": "r²SCAN supercell at one k-point, searched from several starting structures in PBEsol, relaxed in VASP, given its energies by single points in our DFT code, corrected for its size, and set against HSE06's band edges", "program": "VASP 6.6.1 for the supercells' structures, with our DFT code for their energies, our DFT code for the band edges and the permittivity, and pydefect 0.10.1 for the correction", "known_error": "Twenty-nine levels of Ti to Cu, nearly all in tetrahedral semiconductors, were 0.2 eV from measured ones on average, but both in gaps of over 3.5 eV were 0.8 too high; formation energies were 0.5 eV off for Schottky and Frenkel pairs, nearly all in halides, and a like calculation of neutral oxygen vacancies was 0.8 eV off. All those tests but the oxygen vacancies' had VASP's energies for the supercells, and not our DFT code's. The cells weren't relaxed again in our DFT code, which would usually change the energies only slightly. A capture's relaxation and emission peak are more sensitive to that."}, "notes": ["Charges from +1 to −4 were calculated, in a supercell of 66 atoms whose images lie 9.8 Å apart. There, at one mean-value k-point, away from Γ, VASP relaxed 27 defect structures with PBEsol, and then, with r²SCAN, the best at each charge that the defect held. A relaxation stops, often at its first step in the second functional, once it is predicted to gain under 4 meV more in the first or 8 meV in the second, and that gain is counted. One that runs out of steps may have up to 50 meV left. The size correction (after Kumagai and Oba) uses a static permittivity of 22 to 24 by axis.", "Where Fe has a partly filled d or f shell, its levels are less sure, since r²SCAN misplaces such a shell.", "The remaining notes are on the crystal's structure and ground state.", "In a wide-gap oxide of Ti, V, Nb, Ta, Mo or W, the gap in r²SCAN is typically 0 to 15% below the measured edge of absorption, by our tests."], "caution": "Some of these results are doubtful; see the notes after them.", "structure": {"cell": {"a": 7.505, "b": 10.491, "c": 7.432}, "sites": [["Y", "4a", -0.0324, 0, 0], ["Y", "8c", 0.2328, 0.2675, 0.2579], ["Ta", "4a", 0.4982, 0, 0], ["O", "4b", 0, 0.1396, 0.25], ["O", "4b", 0, 0.433, 0.25], ["O", "4b", 0, 0.8712, 0.25], ["O", "8c", 0.1804, 0.3717, 0.5425], ["O", "8c", 0.2046, 0.3772, 0.9755]], "relaxed_in": "r²SCAN", "starting_structure": "a measured one from the Crystallography Open Database"}, "values": {"host_band_gap_eV": 5.15, "stable_charges": [1, 0, -1, -2, -3], "further_charges_may_be_stable": true, "transition_levels": [{"charges": "+1/0", "above_valence_band_eV": 0.72, "below_conduction_band_eV": 4.43}, {"charges": "0/-1", "above_valence_band_eV": 1.71, "below_conduction_band_eV": 3.44}, {"charges": "-1/-2", "above_valence_band_eV": 2.17, "below_conduction_band_eV": 2.97}, {"charges": "-2/-3", "above_valence_band_eV": 4.05, "below_conduction_band_eV": 1.09}], "formation_energy_with_fermi_level_at_valence_band_top_eV": {"+1": 0.22, "0": 0.94, "-1": 2.64, "-2": 4.82, "-3": 8.87}, "formation_energy_with_fermi_level_in_mid_gap_eV": -0.33, "growth_for_these_energies": {"favours_the_defect": "most", "chemical_potentials_from_elements_at_0_K_eV": {"Fe": -2.73, "Ta": -9.08}, "in_equilibrium_with": ["O₂ gas at 1000 K and 1 bar", "solid Y₂O₃ from the Materials Project", "solid YFeO₃ from the Materials Project"]}, "unpaired_electrons": {"+1": 4, "0": 3, "-1": 4, "-2": 5, "-3": 4}, "capture_of_a_carrier": {"charge_before": -1, "captures": "electron", "zero_phonon_line_eV": 2.97, "relaxation_energy_eV": 1.49, "mean_phonon_energy_meV": 67, "huang_rhys_factor": null, "classical_barrier_to_nonradiative_capture_eV": 0.37, "emission_peak_if_radiative_eV": 1.48, "emission_width_at_300_K_eV": 0.8}}, "ground_state": {"method": "r²SCAN", "program": "our DFT code", "energy_above_hull_meV_per_atom": 0, "magnetic_order": "none"}, "notes_on_the_results": {"notes": ["Aligned by the mean electrostatic potential, HSE06's valence-band top lies 0.73 eV below r²SCAN's, and its conduction-band bottom 0.34 eV above r²SCAN's, whose gap is 4.08 eV with the supercell's settings. These values leave out spin–orbit coupling, which narrows the ground state's gap by 0.07 eV. Unless it is said below, a deep level stays put while those edges move, so its depth changes by that edge's shift.", "The formation energies and levels are from single points in our DFT code with r²SCAN, at the same k-point, on the structures that VASP relaxed: the perfect cell's and the defect's at charges of +1, 0, −1, −2, −3 and −4. The elements' energies are our DFT code's too, as the chemical potentials are. The structures, the spins, the orbitals that decide which states count and the relaxation that follows a capture are VASP's. So are r²SCAN's own gap and band edges above, and the energy by which the perfect crystal traps a carrier, which therefore compares only roughly with the energies here.", "At a charge of −3, with four unpaired electrons and 92% of the atoms' spin on one Fe, it has 6 O at 2.05 to 2.15 Å, where Ta had 6 O at 1.93 to 2.02 Å. At a charge of −2, with five unpaired electrons and 85% of the atoms' spin on one Fe, it has 6 O at 2.00 to 2.04 Å, where Ta had 6 O at 1.93 to 2.02 Å. At a charge of −4, with five unpaired electrons and 79% of the atoms' spin on one Fe, it has 6 O at 2.03 to 2.20 Å, where Ta had 6 O at 1.93 to 2.02 Å. At a charge of −1, with four unpaired electrons and 88% of the atoms' spin on one Fe, it has 6 O at 1.84 to 2.05 Å, where Ta had 6 O at 1.93 to 2.02 Å. At a charge of 0, with three unpaired electrons and 85% of the atoms' spin on one Fe, it has 6 O at 1.80 to 1.92 Å, where Ta had 6 O at 1.93 to 2.02 Å.", "At a charge of −1 the defect can capture an electron from the conduction-band bottom, which frees 2.97 eV. The atoms then move, by 5.9 amu^½ Å in mass-weighted distance, and give 1.49 eV to phonons, so the emission peaks at 1.48 eV. Of that relaxation, 0.41 eV is the correction for the cell's size, mostly for the ions' polarisation beyond it. The motion and its forces are only those within the cell. By the forces that set off that motion, the phonons' mean energy is 67 meV, and so the Huang–Rhys factor is 22. That makes the band 0.74 eV wide at half its height in the cold, and 0.80 eV at 300 K. The two states' parabolas cross 0.37 eV up, which is the classical barrier to capture without light. Any error in HSE06's gap passes into these energies. Stiff modes rule the phonons' mean energy, and far softer ones the atoms' motion, so that Huang–Rhys factor can't be trusted. This isn't the light of a transition within Fe's own d or f shells, which wasn't calculated. The electron is taken from its band's edge, though by this method it first traps itself in this crystal, by 0.84 eV, which would lower the zero-phonon line by as much. In our tests in GaN, this method's emission peaks were 0.15 to 0.9 eV too low.", "At a charge of −4, but for the move of the conduction-band bottom to HSE06's, electrons are bound hardly more deeply than in the perfect crystal, if at all, and may lie on the host. So that charge isn't counted. Whether a charge more negative than −3 is stable isn't known, since that turns on an energy that this method can't give.", "These numbers aren't settled, and are only for information. With the Fermi level at the valence-band top, the formation energy came out at 13.92 eV at a charge of −4. Counted from the valence-band top, the runs put the level (−3/−4) at 5.05 eV.", "O₂ is taken as no richer than at 1000 K and 1 bar, and all else is at 0 K. With the Fermi level less than 2.74 eV below the conduction-band bottom its energy is below zero, so it would form until it had pushed the Fermi level back.", "The level (+1/0) lies inside r²SCAN's own valence band, and would leave the gap if it moved with that edge to HSE06's. By this method, the last hole at a charge of +1 is bound hardly more deeply, if at all, than one that traps itself in the perfect crystal, which gains 0.67 eV with its self-interaction avoided. So it may belong or pass to the host, and that charge may not be stable. Its structure at a charge of +1 isn't described here, and may differ by bonds that are broken or made. Only the nearest neighbours are listed, so longer bonds may be left out. In such a compound of Ta, HSE06's gap may be too wide as well as too narrow, and the levels' depths err with it. The edges' error also passes into the formation energies of charged states, and of those with a shallow or localised carrier.", "Another form of this crystal is 1 meV per atom lower, so this one may be unstable to a distortion that this supercell can't hold."]}, "run_times": {"this_property": ["Our DFT code, r²SCAN single point, 8 runs: from 15 s (22 atoms, 36 k-points) to 53 s (66 atoms, 1 k-point, spin-polarised, charged cell) on 4 vCPUs, summing to 4.5 min.", "Our DFT code, HSE06 single point with band energies (22 atoms, 3×3×3 k-mesh, bands at 4 k-points): 82 s on 16 vCPUs (AMD EPYC).", "Our DFT code, r²SCAN single point with band energies (22 atoms, 64 k-points, bands at 4 k-points): 20 s on 4 vCPUs (AMD EPYC).", "Our DFT code, r²SCAN DFPT Γ-point phonons, permittivity and Born charges with their ground state (22 atoms, 36 k-points, further k-points of its own for the field's response): 81 s on 16 vCPUs (AMD EPYC).", "pydefect, finite-size charge corrections, 31 runs: 2 to 4 s each on 4 vCPUs (AMD EPYC), summing to 82 s.", "Its runs, timed or not, include those on the perfect crystal, and any on an element, but not those behind its hull of competing phases."]}}